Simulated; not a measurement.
{"formula": "TeSe4", "space_group": "Cc", "property": "lattice thermal conductivity", "of": {"temperature_K": 300}, "method": {"name": "harmonic phonons by finite displacements in r²SCAN+rVV10", "program": "Our DFT code for the forces and phonopy 4.13 for the interpolation, with our own scripts for the force constants and sums", "known_error": "In our tests of r²SCAN, 11 of 136 crystals with a measured structure had an imaginary mode, and in 7 crystals whose lowest mode was at 20i to 73i cm⁻¹, VASP's lay within 9 cm⁻¹ of it."}, "notes": ["Wavevectors q are in the reciprocal axes of the conventional cell.", "The values leave out spin–orbit coupling.", "The remaining notes are on the crystal's structure and ground state.", "Without spin–orbit coupling, a narrow gap in r²SCAN+rVV10 of a compound of Sb, Te, Hg or Tl can be too wide as well as too narrow."], "caution": "Some of these results are doubtful; see the notes after them.", "structure": {"cell": {"a": 14.878, "b": 4.822, "c": 10.174, "beta": 118.16}, "sites": [["Te", "4a", 0, 0.2116, 0], ["Se", "4a", 0.0762, 0.4433, 0.7494], ["Se", "4a", 0.1505, 0.1501, 0.6499], ["Se", "4a", 0.3561, 0.4734, 0.5494], ["Se", "4a", 0.3942, 0.305, 0.7836]], "relaxed_in": "r²SCAN+rVV10", "starting_structure": "a calculated one from the Alexandria database"}, "values": {"conductivity_W_per_m_K": null}, "ground_state": {"method": "r²SCAN+rVV10", "program": "our DFT code", "energy_above_hull_meV_per_atom": 117, "magnetic_order": "none"}, "notes_on_the_results": {"notes": ["No conductivity was calculated, since the Boltzmann equation needs every phonon to be real.", "There are imaginary modes at 2 of the 6 wavevectors that were calculated. The lowest calculated mode is 18i cm⁻¹ at q = (1/2, 1/2, 0). It has 83% of its kinetic energy on Se and 17% on Te. Se moves furthest. So the crystal would probably distort at 0 K, unless zero-point motion prevents it. Heat can make such a structure stable, which harmonic phonons can't show."]}, "run_times": {"this_property": ["Our DFT code, r²SCAN+rVV10 single point, 138 runs: from 17 s (10 atoms, 192 k-points) to 62 s (20 atoms, 96 k-points) on 16 vCPUs (AMD EPYC), summing to 98 min.", "Our DFT code, r²SCAN DFPT permittivity and Born charges with their ground state (10 atoms, 81 k-points, 375-point k-mesh for the density and further k-points of its own for the field's response): 10 s on one H100 GPU.", "phonopy, phonon spectrum and thermal properties from given force constants (10 atoms): 3 s on 4 vCPUs (AMD EPYC).", "phonopy, phonon density of states from given force constants (10 atoms): 2 s on 4 vCPUs (AMD EPYC).", "Together these used 26 vCPU-hours and 10 s of an H100."]}}